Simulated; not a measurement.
{"material": "amorphous Hf₄₈La₃₇Al₁₅ oxide", "family": "amorphous high-κ oxides", "design": {"base": "Hf", "second": "La", "second_percent": 37, "third": "Al", "third_percent": 15, "fourth": null, "fourth_percent": 0, "nitrogen": 0}, "nominal_atomic_percent": {"Al": 5.47, "Hf": 17.52, "La": 13.5, "O": 63.5}, "method": "One cell of this glass, which learned potentials quenched from the melt and DFT then relaxed. One cell's values scatter about the glass's. Springs kept the hot anions from pairing. So fast a quench leaves more disorder than a real glass has, and the composition may really crystallise or unmix. VASP then calculated the cells in r²SCAN+rVV10 at one k-point, without spin. A cell counts as relaxed if no force is over 0.15 eV/Å. A learned potential proposes how the ions follow a strain or a field, and directions in which it slides are pinned. That can leave one cell's modulus a fifth too high. The moduli are Voigt's averages, an upper bound. Neighbours are counted within 1.32 times the cation's usual distance to its three nearest anions, and their means are over the cations. The mean bond length averages each kind of bond's median. The formation energy is from the elements' crystals and molecules, whose runs had their own cutoff and k-meshes, with no correction. The electrons' responses are plain r²SCAN's. The spectrum is of independent electrons on a finer mesh, with the empty bands raised by HSE06's shift. Tauc's line is fitted where α is 30,000 to 200,000 per cm, and no gap is given where it ends well below the cells' lowest transitions. The index is at 633 nm, from ε∞ in a finite field, with that spectrum's dispersion.", "check_against_measurements": {"summary": "Against measurements on dense films and bulk glasses of oxides and oxynitrides, this method's mean error, and its root-mean-square error in a change, were: density 1% low and 5% (45 cases); Young's modulus 18% low and 21% (29 cases); index 1% high and 3% (34 cases); dielectric constant κ 3% low and 37% (76 cases); Tauc gap 13% low and 23% (31 cases, and 1 with no value). Over amorphous materials of all sorts, they were 1% high and 2% for 50 bond lengths, and 1% high and 13% for 53 coordination numbers. No formation energy or thermal conductivity was compared.", "properties": {"density": {"bar": "met", "least_change_taken_as_resolved": "12%"}, "Young's modulus": {"bar": "missed, with an error in a change of 21% (23% among films), against a bar of 11% and 64% for predicting no change", "least_change_taken_as_resolved": "26%"}, "refractive index": {"bar": "missed, with an error in a change of 4.1% among films, against a bar of 3.5% and 19% for predicting no change", "least_change_taken_as_resolved": "7%"}, "dielectric constant κ": {"bar": "missed, with an error in a change of 37% (45% among films), against a bar of 15% and 90% for predicting no change", "least_change_taken_as_resolved": "57%"}, "Tauc gap": {"bar": "missed, with an error in a change of 23%, against a bar of 9% and 39% for predicting no change", "least_change_taken_as_resolved": "26%"}, "mean bond length": {"bar": "missed, with an error in a change of 2.7% among films, against a bar of 2% and 22% for predicting no change", "least_change_taken_as_resolved": "4%"}, "mean coordination number": {"bar": "missed, with an error in a change of 13% (15% among films), against a bar of 10% and 69% for predicting no change", "least_change_taken_as_resolved": "17%"}}}, "known_limit": "In the comparison with measurements, five of nine films with much La or Zr had a calculated κ of 1.6 to 1.8 times the measured one, though two of LaLuO₃ had a third too little. So a rise in κ that comes from adding either may not be real.", "atoms_in_the_cell": {"Al": 5, "Hf": 17, "La": 13, "O": 61}, "density_g_per_cm3": 7.252, "youngs_modulus_gpa": 111.942, "mean_coordination": 6.114, "mean_bond_length_angstrom": 2.23, "formation_energy_ev_per_atom": -3.682, "static_dielectric_constant": 21.381, "refractive_index": 2.003, "tauc_gap_ev": 5.627, "bulk_modulus_gpa": 110.175, "shear_modulus_gpa": 42.063, "electronic_dielectric_constant": 3.904, "hse06_gap_between_levels_at_gamma_ev": 5.3, "failures": [], "structure_from_the_learned_potential": {"cubic_cell_side_angstrom": 11.094, "positions_angstrom": {"Al": [[4.178, 2.393, 8.163], [7.45, 8.652, 5.639], [10.026, 2.209, 5.77], [8.738, 6.589, 7.443], [7.813, 2.112, 3.32]], "Hf": [[1.207, 5.708, 2.361], [6.801, 6.219, 10.542], [7.167, 6.922, 3.056], [10.173, 10.218, 6.683], [3.629, 8.756, 2.795], [11.034, 8.428, 3.607], [6.595, 10.076, 2.425], [1.207, 10.198, 1.311], [4.671, 9.815, 11.01], [5.058, 8.041, 8.24], [8.069, 9.181, 8.94], [7.933, 3.253, 8.538], [4.547, 1.596, 3.848], [3.935, 6.908, 5.524], [2.464, 3.676, 5.363], [9.493, 8.114, 0.959], [2.229, 10.94, 9.163]], "La": [[6.004, 2.094, 0.129], [0.962, 7.494, 7.295], [4.444, 4.843, 2.45], [2.691, 10.649, 5.791], [9.205, 4.07, 0.692], [10.039, 0.89, 10.151], [6.803, 0.63, 6.438], [9.822, 5.333, 4.711], [0.648, 4.046, 8.226], [6.376, 4.57, 5.704], [2.436, 2.507, 0.233], [0.383, 2.236, 3.081], [2.659, 6.953, 10.69]], "O": [[5.296, 6.455, 6.898], [2.597, 1.675, 4.572], [3.052, 6.807, 2.665], [10.631, 4.591, 2.481], [9.58, 8.319, 7.752], [9.801, 3.485, 9.365], [4.929, 6.743, 9.857], [4.394, 2.532, 1.972], [8.132, 7.046, 5.797], [4.151, 2.89, 9.86], [7.737, 5.125, 3.792], [9.302, 7.352, 3.137], [2.932, 3.295, 7.274], [0.636, 6.636, 4.089], [10.454, 9.722, 2.039], [3.343, 8.1, 7.123], [8.913, 10.861, 8.171], [3.564, 0.696, 7.896], [9.311, 2.587, 4.187], [8.768, 6.424, 0.137], [0.731, 10.325, 10.493], [4.639, 10.768, 2.947], [6.472, 2.271, 4.477], [1.417, 6.076, 9.059], [2.369, 4.942, 0.792], [3.754, 8.743, 4.77], [6.505, 9.143, 7.09], [6.3, 5.998, 1.42], [1.074, 10.092, 7.664], [7.668, 8.496, 1.642], [6.203, 10.957, 0.627], [5.939, 2.632, 7.654], [1.216, 1.671, 9.38], [7.841, 1.71, 9.869], [0.396, 7.343, 1.313], [4.339, 3.714, 4.626], [6.661, 8.681, 4.058], [1.974, 4.077, 3.363], [7.743, 0.394, 3.064], [0.076, 8.912, 5.485], [4.809, 0.422, 5.495], [7.557, 7.151, 8.817], [7.076, 4.337, 10.174], [1.704, 9.446, 3.238], [3.51, 9.107, 9.405], [8.711, 2.268, 6.9], [1.736, 0.874, 1.844], [10.888, 0.706, 5.686], [10.393, 5.847, 7.08], [0.289, 3.405, 5.791], [6.116, 9.276, 9.639], [8.51, 10.058, 5.584], [9.134, 9.406, 10.564], [10.685, 2.252, 0.872], [2.816, 9.07, 0.871], [3.519, 0.353, 10.757], [7.954, 4.929, 7.402], [7.565, 2.898, 1.775], [2.412, 5.682, 5.877], [5.17, 8.603, 1.516], [5.377, 6.299, 4.128]]}}, "structure_relaxed_by_dft": {"cubic_cell_side_angstrom": 11.086, "positions_angstrom": {"Al": [[4.167, 2.398, 8.151], [7.441, 8.655, 5.631], [10.024, 2.197, 5.755], [8.728, 6.586, 7.431], [7.805, 2.11, 3.322]], "Hf": [[1.211, 5.719, 2.367], [6.796, 6.222, 10.537], [7.149, 6.915, 3.058], [10.17, 10.218, 6.689], [3.639, 8.758, 2.804], [11.011, 8.428, 3.612], [6.607, 10.065, 2.425], [1.208, 10.175, 1.322], [4.683, 9.806, 11.011], [5.048, 8.035, 8.233], [8.064, 9.173, 8.923], [7.933, 3.255, 8.527], [4.537, 1.59, 3.846], [3.924, 6.91, 5.529], [2.453, 3.673, 5.361], [9.486, 8.109, 0.959], [2.246, 10.928, 9.157]], "La": [[5.999, 2.083, 0.108], [0.952, 7.483, 7.276], [4.434, 4.833, 2.454], [2.648, 10.639, 5.766], [9.181, 4.065, 0.693], [10.037, 0.88, 10.16], [6.787, 0.628, 6.434], [9.805, 5.323, 4.7], [0.64, 4.038, 8.223], [6.366, 4.569, 5.693], [2.432, 2.499, 0.236], [0.386, 2.241, 3.078], [2.648, 6.954, 10.683]], "O": [[5.297, 6.459, 6.894], [2.582, 1.674, 4.564], [3.048, 6.806, 2.681], [10.63, 4.596, 2.47], [9.565, 8.316, 7.729], [9.791, 3.489, 9.372], [4.923, 6.751, 9.857], [4.399, 2.523, 1.967], [8.119, 7.047, 5.783], [4.148, 2.896, 9.845], [7.718, 5.109, 3.778], [9.286, 7.353, 3.137], [2.913, 3.295, 7.274], [0.631, 6.639, 4.093], [10.439, 9.714, 2.04], [3.323, 8.084, 7.123], [8.914, 10.856, 8.176], [3.564, 0.703, 7.88], [9.301, 2.595, 4.182], [8.765, 6.414, 0.145], [0.752, 10.313, 10.49], [4.635, 10.753, 2.937], [6.461, 2.266, 4.471], [1.387, 6.07, 9.068], [2.371, 4.946, 0.789], [3.754, 8.745, 4.779], [6.507, 9.137, 7.092], [6.291, 5.98, 1.42], [1.062, 10.101, 7.661], [7.661, 8.487, 1.634], [6.211, 10.944, 0.632], [5.936, 2.63, 7.645], [1.218, 1.67, 9.379], [7.834, 1.704, 9.849], [0.412, 7.359, 1.316], [4.333, 3.7, 4.632], [6.649, 8.686, 4.055], [1.985, 4.08, 3.356], [7.749, 0.386, 3.084], [0.084, 8.916, 5.487], [4.795, 0.41, 5.476], [7.568, 7.13, 8.811], [7.063, 4.339, 10.149], [1.702, 9.431, 3.245], [3.509, 9.113, 9.398], [8.719, 2.256, 6.893], [1.739, 0.862, 1.847], [10.896, 0.699, 5.659], [10.38, 5.839, 7.075], [0.289, 3.4, 5.775], [6.124, 9.251, 9.638], [8.506, 10.058, 5.583], [9.135, 9.389, 10.549], [10.684, 2.245, 0.874], [2.837, 9.081, 0.877], [3.548, 0.364, 10.737], [7.959, 4.919, 7.37], [7.554, 2.872, 1.767], [2.406, 5.673, 5.872], [5.181, 8.587, 1.522], [5.375, 6.308, 4.131]]}}, "run_times": ["melt and quench on the learned potential PET-MAD-S 1.6 (with VASP's single points, to correct its pressure), 6 runs (96 to 104 atoms): 7,357 to 12,151 s each on 4 vCPUs (AMD EPYC).", "r²SCAN+rVV10 relaxation in VASP, 6 runs (96 to 104 atoms): 621 to 2,194 s each on 16 vCPUs (AMD EPYC, Intel Xeon).", "r²SCAN response to a field in VASP, 4 runs (96 to 104 atoms): 1,416 to 3,282 s each on 16 vCPUs (AMD EPYC, Intel Xeon).", "r²SCAN+rVV10 force constants in VASP, 4 runs (96 to 104 atoms): 883 to 1,784 s each on 16 vCPUs (AMD EPYC, Intel Xeon).", "r²SCAN+rVV10 elastic constants in VASP, 6 runs (96 to 104 atoms): 1,589 to 5,209 s each on 16 vCPUs (AMD EPYC, Intel Xeon).", "HSE06 levels in VASP, 4 runs (96 to 104 atoms): 322 to 512 s each on 16 vCPUs (AMD EPYC, Intel Xeon).", "r²SCAN optical spectrum in VASP, 4 runs (96 to 104 atoms): 1,079 to 1,637 s each on 16 vCPUs (AMD EPYC, Intel Xeon)."]}